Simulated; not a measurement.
{"formula": "FrYbS2", "space_group": "R-3m", "property": "orbital make-up of the electronic states", "method": {"name": "r²SCAN+rVV10, with Löwdin's projections of the states", "program": "our DFT code", "known_error": "In our tests on 61 crystals, our DFT code and VASP agreed within 0.05 eV on a centre and 1 point on a share nine times in ten, but another choice of orbitals often changes a share by 10 to 60% of itself, and typically moves a centre by 0.1 eV, or by 0.3 for an early metal's d and 0.7 for a metal's p."}, "notes": ["Our DFT code projects the states on free atoms' orbitals, made orthogonal by Löwdin's method, and our own script averages over energy, so counts and shares are approximate.", "A shell's centre is the mean energy of the middle 80% of its filled states, over all its element's atoms, and its marks are the means around their 10% and 90% points. Its count includes its share of the bonds, so a formally empty shell has one too.", "Energies are from the Fermi level, and states are counted down to −12 eV, or −17 for Yb 5d and S 3p. A shell may have gaps between its marks, so its centre is a mean and needn't be a level. Weight in a distant band can pull a mark far out, and the centre too.", "Densities of states are of both spins, and are converged to about 5%, except beside narrow peaks and in dips. Those at the Fermi level are averaged over about 0.1 eV, so beside a steep edge they take in its tail.", "The empty d shell of Fr isn't projected on, though those of Ca, Sr and Ba are. So the other atoms' figures take in part of that weight, and can read up to about a fifth higher than they would beside one of those three.", "The rest of the states lies in shells that aren't named, such as most elements' outer s, or in no orbital, as between the atoms. Most metals' empty p shells aren't projected on, so their neighbours' counts and shares take in part of that weight.", "The d shell of Yb is wide enough to take in part of the neighbours' states, so its weight in the filled states and at the Fermi level can be too high.", "These states are calculated without spin–orbit coupling, which would split Yb 4f.", "The remaining notes are on the crystal's structure and ground state.", "Nearly all the compounds of Fr from which the hull is built are copies of like elements' compounds, so a missing competing phase is likelier than usual.", "r²SCAN binds trivalent Yb too weakly, by about 0.6 eV for each Yb atom beyond its usual error, and divalent YbCl₂ by 0.4, in our tests against measurement. It also puts Yb's filled 4f levels too high, which narrows the gap of a compound of divalent Yb or closes it.", "r²SCAN+rVV10 can give a metal moments that are too large, or that the real one lacks, and can choose the wrong order."], "caution": "The crystal's structure or ground state is in some doubt; see the notes after the results.", "structure": {"cell": {"a": 4.056, "c": 24.206}, "sites": [["Fr", "3a", 0, 0, 0], ["Yb", "3b", 0, 0, 0.5], ["S", "6c", 0, 0, 0.2248]], "relaxed_in": "r²SCAN+rVV10", "starting_structure": "a guess, made by putting other elements into another crystal's structure, with its cell estimated from like compounds, by learned potentials and a fit to DFT's volumes"}, "values": {"filled_shells": {"Yb 5d": {"electrons_per_atom": 1.9, "centre_eV": null, "lower_mark_eV": null, "upper_mark_eV": -1.2}, "Yb 4f": {"electrons_per_atom": 13.2, "centre_eV": -1.74, "lower_mark_eV": -2.5, "upper_mark_eV": -0.9}, "S 3p": {"electrons_per_atom": 4.9, "centre_eV": -1.66, "lower_mark_eV": -2.9, "upper_mark_eV": -0.6}}, "states_at_the_fermi_level_per_eV_per_atom": 0.37, "mean_states_per_eV_per_atom_in_ranges_from_the_fermi_level": {"−1.5 to 0 eV": 1.39, "−0.3 to 0 eV": 0.22, "0 to 0.3 eV": 0.83, "0 to 1.5 eV": 0.17}, "shares_at_the_fermi_level_percent": {"Yb 4f": 77, "S 3p": 22, "the rest": 1}, "states_at_the_fermi_level_per_eV_per_atom_of_its_element": {"Yb 5d": 0.005, "Yb 4f": 1.15, "S 3p": 0.16}}, "ground_state": {"method": "r²SCAN+rVV10", "program": "our DFT code", "energy_above_hull_meV_per_atom": 0, "magnetic_order": "antiferromagnetic"}, "notes_on_the_results": {"notes": ["Part of Yb 5d lies far down, among the s bands, which pull its lower mark down to −11.5 eV, and can pull its centre too, which comes out at −4.28 eV, so neither is given as a value.", "Within 1.5 eV of the Fermi level the density of states, per eV and atom and averaged over about 0.1 eV, is highest (3.23) at −1.05 eV. It stays above half of that from −1.28 to −0.68 eV. Within 1.5 eV of the Fermi level it is lowest (0.000) at +1.35 eV.", "The remaining notes are on the crystal's structure and ground state.", "With an open 4f shell on Yb, the crystal may really have a gap: in our tests r²SCAN left none in NaYbS₂, to which HSE06 gave 2.2 eV."]}, "run_times": {"this_property": ["Our DFT code, r²SCAN+rVV10 single point with density of states (8 atoms, 405 k-points, 2,890-point k-mesh for the density of states, spin-polarised): 71 s on 16 vCPUs (AMD EPYC)."]}}